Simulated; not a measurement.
{"formula": "CeYBr6", "space_group": "C2/m", "property": "magnetic ground state among collinear orders", "method": {"name": "r²SCAN+rVV10", "program": "dft", "known_error": "On compounds of Ce, Yb and the actinides in our tests, it told rightly whether a magnet has a net moment or is an antiferromagnet in 29 of 41, and gave moments to 30 of 43 that have no magnetic order. Its competing phases and elements may have used any of our builds. Put on one zero, their energies agreed within 0.13 meV per atom in nine of ten, but about one magnetic run in fifty ended in another state."}, "notes": ["The moments are spins alone, and a site's is that within a sphere whose radius is about 0.4 of its atom's shortest bond.", "r²SCAN leaves the 4f electron of trivalent Ce at the Fermi level, which can make an insulator a metal. A partly filled 4f shell has several states in r²SCAN, and a calculation can end in one that is up to 0.1 eV per atom above the lowest.", "The moment on Ce is the spin alone, without the orbital moment, which opposes the spin and is usually larger."], "caution": "Some of these results are doubtful; see the notes after them.", "structure": {"cell": {"a": 7.07, "b": 11.692, "c": 7.057, "beta": 106.81}, "sites": [["Ce", "2a", 0, 0, 0], ["Y", "2d", 0, 0.5, 0.5], ["Br", "4i", 0.2493, 0, 0.7398], ["Br", "8j", 0.2364, 0.3347, 0.7433]], "relaxed_in": "r²SCAN+rVV10", "starting_structure": "a calculated one from the Alexandria database"}, "values": {"magnetic_order": "ferromagnetic", "kind_of_order_is_decided_in_this_method": false, "net_moment_μB_per_formula_unit": 1.0, "magnetisation_T": 0.042, "site_moments_μB": {"Ce": 1.01}}, "ground_state": {"method": "r²SCAN+rVV10", "program": "dft", "energy_above_hull_meV_per_atom": 64}, "notes_on_the_results": {"notes": ["The lowest orders that were compared lie within 1 meV per magnetic atom of each other, so in this method the crystal would order only below about 10 K, if at all, unless other pairs of spins couple more strongly.", "The magnetic order is undecided, since the lowest states are too close to rank with confidence. One of them has opposed spins and no net moment, and the values are for another.", "This is the lowest state found from 11 collinear starts. With the full k-points, and relaxed only where that promised a gain, the best other state, in which the share of Ce–Ce pairs that are opposed is none at 6.83 Å and half at 7.06 Å, lies within 0.1 meV per Ce of it.", "Beside the open 4f shell of trivalent Ce, the gap in r²SCAN+rVV10 usually opens at the 4f levels, and one of this size was typically a third of HSE06's in our tests."]}}